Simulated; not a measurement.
{"formula": "CoPdPt3", "space_group": "C2/m", "property": "relaxed structure and formation energy", "method": {"name": "r²SCAN", "program": "dft", "known_error": "On magnetic metals in our tests, it missed measured formation enthalpies by 0.08 eV per atom and volumes by 2% on average. Its competing phases and elements may have used any of our builds. Put on one zero, their energies agreed within 0.13 meV per atom in nine of ten, but about one magnetic run in fifty ended in another state."}, "notes": ["A learned potential took the relaxation's first steps, and DFT finished it. No distortion of lower symmetry was looked for, except any that an order of spins or orbitals brings, so the crystal may be unstable against one.", "The values with spin–orbit coupling rest on a further run, with no atom moved and the spins started along c. All the others leave it out.", "The hull is built from a list of measured and predicted phases of these elements, in the same method. Most of those were relaxed by a learned potential and then loosely by DFT, which in a few left the potential's cell as it was.", "In our tests the cohesive energies of 22 transition metals missed by 0.4 eV per atom on average, and a compound carries its elements' errors in proportion.", "The states at the Fermi level are averaged over about 0.1 eV.", "A label such as Pt1 counts that element's sites, in the structure's order.", "The formation energy is relative to ferromagnetic fcc Co (lower in r²SCAN than its usual form), fcc Pd (ferromagnetic in r²SCAN, unlike the real metal; the moments lower that metal by about 10 meV per Pd atom) and fcc Pt.", "Our list of phases has no other structure of this formula, so none was compared.", "r²SCAN puts the magnetic metals Cr, Fe and Co too low in energy beside many of their compounds, so one that has been made can seem unstable, most of all where that element is among its competing phases. In our tests, the formation energies of CoSb, Co₂P, Zr₂Co, HfCo₂, FeGe, FeSi and Cr₃Si lay about 0.1 to 0.2 eV per atom above measured ones, but those of Pt's alloys with Cr or Fe (CrPt₃, FePt, FePt₃ and Fe₃Pt) lay about as far below.", "r²SCAN can give a metal moments that are too large, or that the real one lacks, and can choose the wrong order."], "caution": "Some of these results are doubtful; see the notes after them.", "structure": {"cell": {"a": 19.565, "b": 2.738, "c": 5.508, "beta": 98.59}, "sites": [["Co", "4i", 0.0987, 0, 0.0492], ["Pd", "4i", 0.3034, 0, 0.6546], ["Pt", "4i", 0.1002, 0, 0.5569], ["Pt", "4i", 0.3014, 0, 0.144], ["Pt", "4i", 0.4982, 0, 0.758]], "relaxed_in": "r²SCAN", "before_relaxation": {"source": "a calculated one from the Alexandria database", "space_group": "C2/m", "cell": {"a": 19.604, "b": 2.752, "c": 5.561, "beta": 98.38}, "sites": [["Co", "4i", 0.0985, 0, 0.047], ["Pd", "4i", 0.3031, 0, 0.6558], ["Pt", "4i", 0.0996, 0, 0.555], ["Pt", "4i", 0.3024, 0, 0.1435], ["Pt", "4i", 0.4983, 0, 0.7603]]}}, "values": {"formation_energy_eV_per_atom": -0.086, "energy_above_hull_meV_per_atom": 33, "cohesive_energy_eV_per_atom": 5.26, "band_gap_eV": 0.0, "states_at_fermi_level_per_eV_per_atom": 0.98, "unenhanced_sommerfeld_coefficient_mJ_per_K2_per_mol_of_atoms": 2.31, "density_g_per_cm3": 17.09, "volume_Å3_per_atom": 14.59, "magnetic_order": "antiferromagnetic", "kind_of_order_is_decided_in_this_method": false, "net_moment_μB_per_formula_unit": 0.0, "formation_energy_with_spin_orbit_eV_per_atom": -0.08, "band_gap_with_spin_orbit_eV": 0.0, "states_at_fermi_level_with_spin_orbit_per_eV_per_atom": 0.97, "dimensions_of_bonding": 3, "is_polar": false, "nearest_neighbours_Å": {"Pt–Pt": 2.66, "Co–Pt": 2.68, "Co–Pd": 2.7, "Pd–Pt": 2.7}, "neighbours": {"Co": "8 Pt at 2.68 to 2.79 Å, 2 Pd at 2.70 Å and 2 Co at 2.74 Å [cuboctahedron]", "Pd": "2 Co at 2.70 Å, 6 Pt at 2.70 to 2.83 Å and 4 Pd (2 at 2.74 and 2 at 2.84 Å) [cuboctahedron]", "Pt1": "8 Pt at 2.71 to 2.78 Å, 2 Co at 2.72 and 2.79 Å and 2 Pd at 2.73 Å [cuboctahedron]", "Pt2": "4 Pd (1 at 2.70, 1 at 2.81 and 2 at 2.83 Å), 6 Pt (2 at 2.71 and 4 at 2.74 Å) and 2 Co at 2.73 Å [cuboctahedron]", "Pt3": "8 Pt at 2.66 to 2.85 Å and 4 Co (2 at 2.68 and 2 at 2.71 Å) [cuboctahedron]"}, "lowest_mixture_of_other_formulas": [{"formula": "CoPdPt2", "space_group": "P4/mmm", "share_of_atoms": 0.5, "formation_energy_eV_per_atom": -0.133, "structure_is_by_analogy": true}, {"formula": "Co2PdPt9", "space_group": "P4/mmm", "share_of_atoms": 0.3, "formation_energy_eV_per_atom": -0.113, "structure_is_from": "Alexandria"}, {"formula": "CoPd2Pt5", "space_group": "I4/mmm", "share_of_atoms": 0.2, "formation_energy_eV_per_atom": -0.096, "structure_is_by_analogy": true}], "energy_above_that_mixture_meV_per_atom": 33}, "notes_on_the_results": {"notes": ["The magnetic order is undecided, since the lowest states are too close to rank with confidence."]}, "run_times": {"relaxation_and_ground_state": ["The learned potential PET-OMat, first guess at the structure, which DFT may not use (10 atoms): 12 s on 4 vCPUs (AMD EPYC).", "r²SCAN single point, 2 runs (10 atoms): 20 s (320 k-points, light settings) and 24 s (80 k-points, spin-polarised) on 4 vCPUs (AMD EPYC).", "r²SCAN single point, 23 runs (spin-polarised): from 15 s (10 atoms, 320 k-points, light settings) to 3.6 min (40 atoms, 100 k-points, light settings) on 16 vCPUs (AMD EPYC), summing to 19 min.", "r²SCAN relaxation, 2 runs (spin-polarised, 5 steps): 24 s (10 atoms, 315 k-points) and 32 s (20 atoms, 150 k-points) on 16 vCPUs (AMD EPYC).", "r²SCAN single point with band energies (20 atoms, 400 k-points, bands at 236 k-points, spin-polarised): 2.2 min on 16 vCPUs (AMD EPYC).", "r²SCAN single point with density of states (20 atoms, 96 k-points, 768-point k-mesh for the density of states, spin-polarised): 55 s on 16 vCPUs (AMD EPYC).", "r²SCAN+SOC single point with density of states (20 atoms, 96 k-points, 768-point k-mesh for the density of states): 4.6 min on 16 vCPUs (AMD EPYC).", "Together these used 7.4 vCPU-hours."]}}